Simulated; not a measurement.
{"formula": "Ba5PdAu", "space_group": "C2/c", "property": "relaxed structure and formation energy", "method": {"name": "r²SCAN", "program": "dft", "known_error": "On alloys and other crystals with few anions or none in our tests, it missed measured formation enthalpies by 0.05 eV per atom and volumes by 1.5% on average. Its competing phases and elements may have used any of our builds. Put on one zero, their energies agreed within 0.13 meV per atom in nine of ten, but about one magnetic run in fifty ended in another state."}, "notes": ["A learned potential took the relaxation's first steps, and DFT finished it. No distortion of lower symmetry was looked for, except any that an order of spins or orbitals brings, so the crystal may be unstable against one.", "The values with spin–orbit coupling rest on a further run, with no atom moved and the spins started along c. All the others leave it out.", "The hull is built from a list of measured and predicted phases of these elements, in the same method. Most of those were relaxed by a learned potential and then loosely by DFT, which in a few left the potential's cell as it was.", "In our tests the cohesive energies of 22 transition metals missed by 0.4 eV per atom on average, and a compound carries its elements' errors in proportion.", "The states at the Fermi level are averaged over about 0.1 eV.", "A label such as Ba1 counts that element's sites, in the structure's order.", "The formation energy is relative to bcc Ba, fcc Pd (ferromagnetic in r²SCAN, unlike the real metal; the moments lower that metal by about 10 meV per Pd atom) and fcc Au.", "Our list of phases has no other structure of this formula, so none was compared."], "caution": "Some of these results are doubtful; see the notes after them.", "values": {"formation_energy_eV_per_atom": -0.363, "energy_above_hull_meV_per_atom": 81, "cohesive_energy_eV_per_atom": 2.89, "band_gap_eV": 0.0, "states_at_fermi_level_per_eV_per_atom": 0.53, "unenhanced_sommerfeld_coefficient_mJ_per_K2_per_mol_of_atoms": 1.25, "density_g_per_cm3": 4.64, "volume_Å3_per_atom": 50.64, "magnetic_order": "ferromagnetic", "kind_of_order_is_decided_in_this_method": false, "net_moment_μB_per_formula_unit": 0.72, "formation_energy_with_spin_orbit_eV_per_atom": -0.359, "band_gap_with_spin_orbit_eV": 0.0, "states_at_fermi_level_with_spin_orbit_per_eV_per_atom": 0.55, "dimensions_of_bonding": 3, "is_polar": false, "nearest_neighbours_Å": {"Ba–Pd": 3.02, "Ba–Au": 3.16}, "neighbours": {"Ba1": "1 Au at 3.29 Å and 2 Pd at 3.46 Å", "Ba2": "1 Pd at 3.02 Å and 1 Au at 3.33 Å (Pd–Ba–Au 115°)", "Ba3": "1 Pd at 3.07 Å and 1 Au at 3.16 Å (Pd–Ba–Au 98°)", "Pd": "6 Ba (2 at 3.02, 2 at 3.07 and 2 at 3.46 Å) [octahedron, uneven bonds, angles 85 to 95°]", "Au": "5 Ba (2 at 3.16, 1 at 3.29 and 2 at 3.33 Å)"}, "lowest_mixture_of_other_formulas": [{"formula": "Ba6PdAu2", "space_group": "Pnnm", "share_of_atoms": 0.514, "formation_energy_eV_per_atom": -0.531, "structure_is_from": "Alexandria"}, {"formula": "Ba10Pd3", "space_group": "C2", "share_of_atoms": 0.371, "formation_energy_eV_per_atom": -0.328, "structure_is_from": "our own calculations"}, {"formula": "Ba3Au", "space_group": "P6_322", "share_of_atoms": 0.114, "formation_energy_eV_per_atom": -0.436, "structure_is_from": "our own calculations"}], "energy_above_that_mixture_meV_per_atom": 81}, "structure": {"cell": {"a": 12.245, "b": 10.265, "c": 12.046, "beta": 110.53}, "sites": [["Ba", "4e", 0, 0.739, 0.25], ["Ba", "8f", 0.1043, 0.315, 0.149], ["Ba", "8f", 0.188, 0.0388, 0.5084], ["Pd", "4c", 0.25, 0.25, 0], ["Au", "4e", 0, 0.0591, 0.25]], "relaxed_in": "r²SCAN", "before_relaxation": {"source": "a calculated one from the Alexandria database", "space_group": "C2/c", "cell": {"a": 12.185, "b": 10.271, "c": 12.238, "beta": 111.18}, "sites": [["Ba", "4e", 0, 0.7431, 0.25], ["Ba", "8f", 0.0994, 0.3246, 0.1426], ["Ba", "8f", 0.186, 0.0405, 0.514], ["Pd", "4c", 0.25, 0.25, 0], ["Au", "4e", 0, 0.069, 0.25]]}}, "notes_on_the_results": {"notes": ["The magnetic order is undecided, since a rougher run with opposed spins, which are slight within the atomic spheres, ended near or below parallel spins and wasn't followed up. DFT often gives a metal weak moments that the real one lacks, so this one's may not be real."]}, "run_times": {"relaxation_and_ground_state": ["The learned potential PET-MAD, first guess at the structure, which DFT may not use (14 atoms): 12 s on 4 vCPUs (Intel Xeon).", "r²SCAN single point, 2 runs (14 atoms): 28 s (48 k-points, light settings) and 68 s (16 k-points, spin-polarised) on 4 vCPUs (Intel Xeon).", "r²SCAN single point, 8 runs (14 atoms, 48 k-points, spin-polarised, light settings): 14 s to 1.8 min each on 16 vCPUs, summing to 6.3 min.", "r²SCAN relaxation, 4 runs (14 atoms): from 29 s (128 k-points, 2 steps) to 2.6 min (128 k-points, spin-polarised, 2 steps) on 16 vCPUs, summing to 4.6 min.", "r²SCAN single point with band energies (14 atoms, 128 k-points, bands at 131 k-points, spin-polarised): 72 s on 16 vCPUs (AMD EPYC).", "r²SCAN single point with density of states (14 atoms, 45 k-points, 360-point k-mesh for the density of states, spin-polarised): 49 s on 16 vCPUs (AMD EPYC).", "r²SCAN+SOC single point with density of states (14 atoms, 45 k-points, 360-point k-mesh for the density of states): 2.4 min on 16 vCPUs (AMD EPYC).", "Together these used 4.2 vCPU-hours."]}}